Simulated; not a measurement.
{"material": "amorphous Hf₈₂Zr₁₀La₈ oxynitride with 42% N", "nominal_atomic_percent": {"Hf": 31.3, "La": 3.05, "N": 25.97, "O": 35.86, "Zr": 3.82}, "how_its_cells_were_made": "The learned potential PET-MAD-S 1.6 cooled 6 melts of about 99 atoms (starting temperature 4500 K) at 98 to 99 K/ps, with its pressure corrected to DFT's, to 45% of their starting temperature, and then to 300 K in a few ps. VASP, in r²SCAN+rVV10 without spin, then relaxed each glass's atoms and volume at 0 K. Springs kept the hot anions from pairing. So fast a quench leaves more disorder than a real glass has, and the composition may really crystallise or unmix.", "cell": "Number 1 of 6. One cell's values scatter about the glass's.", "atoms_in_the_cell": {"Hf": 30, "La": 3, "N": 25, "O": 35, "Zr": 4}, "structure": {"method": "A learned potential's quench, last relaxed in r²SCAN+rVV10 by our DFT code.", "cubic_cell_side_angstrom": 10.836, "positions_angstrom": {"Hf": [[0.87, 4.33, 3.0], [2.44, 4.78, 0.07], [8.27, 3.52, 10.01], [9.34, 1.8, 2.65], [7.09, 3.35, 5.19], [1.9, 3.42, 7.86], [5.78, 10.81, 10.0], [6.06, 0.21, 6.24], [3.55, 10.06, 1.02], [9.64, 1.27, 7.34], [2.2, 6.29, 6.0], [3.56, 7.14, 2.19], [1.0, 1.42, 4.82], [8.64, 10.04, 4.44], [6.23, 0.68, 2.77], [3.01, 2.0, 2.15], [4.63, 5.08, 7.77], [3.86, 9.59, 4.33], [3.82, 2.82, 5.28], [0.64, 10.25, 2.1], [8.9, 0.19, 10.57], [10.66, 5.71, 9.07], [8.2, 8.71, 1.54], [2.91, 7.78, 9.76], [0.47, 7.33, 1.24], [8.54, 5.17, 1.75], [10.82, 8.96, 7.39], [10.36, 4.34, 5.82], [10.34, 7.28, 4.4], [7.64, 8.9, 8.27]], "La": [[2.95, 0.01, 8.11], [7.8, 5.85, 7.49], [6.57, 7.07, 4.45]], "N": [[2.04, 0.61, 0.87], [1.53, 3.27, 1.27], [1.28, 6.49, 10.29], [8.47, 8.2, 3.51], [10.36, 3.06, 3.99], [10.04, 8.97, 0.82], [5.68, 2.18, 6.01], [4.13, 9.51, 10.0], [2.24, 2.87, 3.89], [0.85, 5.22, 7.32], [10.29, 0.86, 1.02], [7.96, 10.76, 2.01], [3.52, 4.02, 9.17], [3.32, 4.43, 6.37], [10.21, 5.97, 2.45], [6.34, 4.44, 9.02], [10.35, 0.27, 3.75], [2.23, 8.47, 1.08], [6.66, 4.19, 0.69], [0.89, 5.54, 4.68], [6.12, 10.17, 4.32], [2.47, 0.08, 3.54], [6.31, 10.33, 8.11], [4.18, 6.43, 0.22], [4.95, 0.84, 1.14]], "O": [[3.62, 6.79, 7.96], [2.09, 5.8, 2.0], [3.4, 7.62, 4.5], [4.88, 5.87, 3.08], [4.66, 1.43, 9.12], [0.99, 7.87, 6.04], [7.14, 8.01, 6.53], [9.35, 10.22, 8.55], [0.86, 3.96, 9.69], [9.69, 7.43, 8.27], [9.64, 8.86, 5.69], [6.12, 5.07, 6.02], [7.43, 9.52, 10.45], [9.04, 5.84, 5.44], [8.6, 3.01, 6.33], [4.9, 2.53, 3.39], [9.61, 1.86, 9.37], [0.32, 0.08, 6.68], [0.61, 8.36, 3.12], [9.15, 3.29, 1.13], [8.98, 5.48, 10.55], [4.03, 3.56, 1.04], [8.21, 0.34, 6.16], [1.55, 1.63, 8.88], [9.27, 4.29, 8.38], [7.29, 4.72, 3.45], [7.24, 6.85, 1.36], [4.14, 10.25, 6.17], [6.75, 7.28, 9.09], [7.24, 1.6, 10.27], [2.62, 1.76, 6.39], [7.52, 2.07, 3.58], [1.63, 8.91, 8.58], [0.26, 2.58, 6.61], [4.62, 8.91, 2.44]], "Zr": [[5.55, 4.18, 2.37], [6.16, 6.14, 10.6], [5.15, 3.03, 10.18], [0.74, 1.99, 10.71]]}}, "density": {"method": "The volume that VASP's r²SCAN+rVV10 gave after the learned potential's quench.", "known_error": "It was 4% from the measured density (root mean square) in 45 oxide glasses and dense films.", "g_per_cm3": 9.2}, "thermal_conductivity": {"method": "Calculated by the harmonic theory of Allen and Feldman, in r²SCAN+rVV10 without spin, by our plane-wave PAW DFT code. That relaxed the cell's atoms again at its volume, to 0.003 eV/Å, and found its force constants by perturbation theory, at 500 eV and Γ. They were interpolated to 4×4×4 wavevectors, with the long-ranged forces of the Born charges. A mode's diffusivity sums its couplings to the others by the heat flux, and we gave that sum's delta function a Gaussian's standard deviation of 1.1 meV, which is four spacings of the lower half of the modes. The modes have Bose–Einstein statistics, and the structure is frozen at every temperature. Anharmonicity, the long free paths of sound waves, any electrons' heat and a film's interfaces are left out.", "known_error": "It usually reads low, and it failed its check on films. For about 55 bulk oxide glasses at room temperature, it gave a median 0.8 of the measured value, and 0.65 to 1.1 for eight in ten. About a quarter of those were measured as diffusivities, which we multiplied by our own heat capacities. For 19 oxide and nitride films the median was 0.8 too, but that range was 0.5 to 1.6, and it predicted the changes between one laboratory's films no better than assuming none. In–Zn and In–Ga–Zn oxides read 0.45 to 0.75, and no oxide of Hf or Zr could be checked. Other temperatures are nearly unchecked, and the cold values can be much lower still, as Si₃N₄'s was at 100 K.", "at_300_k_w_per_m_k": 0.806, "along_x_y_and_z_at_300_k_w_per_m_k": [0.775, 0.864, 0.78], "by_temperature_w_per_m_k": {"100 K": 0.412, "150 K": 0.557, "200 K": 0.667, "250 K": 0.748, "300 K": 0.806, "400 K": 0.879, "500 K": 0.92, "600 K": 0.945}}, "dielectric_response": {"method": "Perturbation theory in r²SCAN+rVV10 by our DFT code, on a shifted 2×2×2 mesh, with the ions' part from the harmonic modes at Γ. One soft mode can dominate that part in a cell.", "known_error": "These weren't themselves checked against measurements. In 356 oxide cells both constants were a median 2% above those of a method in VASP, whose static constant erred by about 25% against measured oxides. That one was 1.6 to 1.8 times too high for five of nine films with much La or Zr, and only 0.4 to 0.6 of the four highest measured constants, those of Nb₂O₅, SrTa₂O₆, LaLuO₃ and a bismuth borate.", "electronic_dielectric_constant": 5.69, "static_dielectric_constant": 29.6, "mean_born_charges_e": {"Hf": 4.84, "La": 4.49, "N": -3.27, "O": -2.73, "Zr": 4.69}}, "run_times": ["r²SCAN+rVV10 relaxation, perturbation theory with a field and Allen–Feldman sums in our DFT code (97 atoms): 979 s on 16 vCPUs (AMD EPYC)."]}